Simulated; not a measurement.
{"material": "amorphous La₂O₃", "defect": "V in place of La", "method": "These results are calculated by density functional theory, in the hybrid HSE06 unless a key names another functional. The film is modelled by 6 periodic cells, with no surface, which were chosen from 9 for a low energy and a wide gap. First the learned potential PET-MAD-S 1.6 quenched them from the melt at about 400 K/ps, with springs to keep hot anions from pairing. r²SCAN then aged each by keeping whichever of over 100 local disturbances lowered it, and r²SCAN+rVV10 relaxed it to zero stress. Plain r²SCAN then relaxed its atoms once more. Each site is a random La atom of a cell. The film only relaxes about the defect, and isn't melted or annealed with it, so an impurity that was there during growth may be bonded otherwise. Our plane-wave PAW DFT code relaxed each charge at fixed volume and spin, first in r²SCAN (500 eV) from distorted starts and from the neighbouring charges' structures, and then in HSE06 (450 eV) from the best of those, at Γ. Spin–orbit coupling and zero-point motion are left out. Charged cells have Kumagai and Oba's correction, and vertical levels that of Gake et al., both in our own code, with the film's dielectric constants from perturbation theory in r²SCAN, at Γ in one to three of its cells.", "known_error": "In our tests, mostly on vacancies, H and main-group guests in oxides and nitrides, a site's thermodynamic level in HSE06 moved by 0.05 eV in VASP at the same structures (root mean square), by 0.2 in a cell four times as large, and by 0.2 with 60% more starts, which moved a mean of six sites by 0.1. Most hardly moved, and a few by 1 eV or more. Those starts moved HSE06's vertical levels by 0.4 eV, and formation energies in both HSE06 and r²SCAN by 0.2, apart from two sites in Si₃N₄. Where we compared them, HSE06's gaps of such cells lay from about 1.5 eV under measured ones (SiO₂ and AlN) to about 1 over (Nb₂O₅), so whether a level near an edge is in a real film's gap isn't settled.", "check_against_measurements": "In HSE06, eleven vertical levels in amorphous oxides were 0.9 eV from measured absorption, photoemission and detrapping energies (root mean square), which misses our bar of 0.6, though an absorption also has the attraction that these leave out. The error in a change was 1.2 eV, against 2.1 for predicting none. HSE06's thermodynamic levels in two silicate glasses failed against redox potentials in melts: under 80% of pairs were in order, and changes were worse than predicting none. A melt compensates each charge and these cells don't, and the errors follow the defect's charge, by about 1 eV for each unit.", "definitions": "A level is the Fermi level at which two relaxed charges are equal in energy, whatever barrier lies between them. A vertical level keeps the atoms of its first charge, and has no attraction between electron and hole. Each method's edges are its own highest filled and lowest empty levels of the same cell with nothing added. They can be tail states, and they and the film's own traps can lie on the miscoordinated atoms that a fast quench leaves. U is the level at which a charge gains an electron less that at which it loses one. It is given only at sites where every carrier is on or beside the defect, and the spin on the V changes in both steps with no bond between anions made or broken, so its mean needn't be the difference of the mean levels. A carrier counts as spread if under about half of it lies in a sphere of 15 atoms' volume. So small a cell can't hold a shallow, hydrogen-like state. A state with no unpaired electron is spin-restricted. Each method has its own state of each charge, which is the lowest that it found, except that one with a spread carrier has to be 0.7 eV lower to count, and one with a carrier trapped elsewhere 0.5 eV. Charges that weren't tried can be lower, as the film itself can trap further carriers. A bond is any contact within 0.45 Å of the covalent radii's sum that no third atom bridges at over 80°. Formation energies have the Fermi level at the method's own valence edge, and exchange atoms with bcc V and double hcp La. They leave out what the glass itself gained, where undoing the defect shows a gain. If the V held all the change, its formal valence would be the charge plus 3. An atom's spin or share is that in its Voronoi cell.", "charges_tried": ["+2", "+1", "0", "−1"], "site": "2 of 6", "place_angstrom": [5.28, 7.83, 4.28], "bonds_of_the_La_that_was_there_in_r2scan": "O at 2.36, O at 2.41, O at 2.46, O at 2.54, O at 2.55, O at 2.58 Å", "the_host_cells_atoms_by_number_of_bonds_in_r2scan": {"La": {"5": 3, "6": 22, "7": 17}, "O": {"3": 2, "4": 45, "5": 16}}, "structure_before_relaxing_made_from_the_r2scan_host": {"lattice_angstrom": [[12.335, 0.01, 0.877], [-0.002, 11.913, -0.196], [0.878, -0.191, 12.396]], "positions_angstrom": {"La1": [11.72, 5.11, 2.46], "La2": [-0.55, 11.29, 6.89], "La3": [0.9, 1.71, 1.1], "La4": [11.91, 8.24, 10.0], "La5": [2.47, 1.95, 6.88], "La6": [9.35, 4.81, 5.57], "La7": [2.35, 6.82, 10.93], "La8": [1.89, 8.21, 2.51], "La9": [5.73, 7.85, 12.79], "La10": [8.53, 6.84, 8.87], "La11": [2.26, 8.27, 6.53], "La12": [7.99, 1.18, 5.45], "La13": [11.58, 1.24, 11.37], "La14": [8.39, 9.95, 6.96], "La15": [6.01, 4.24, 5.28], "La16": [12.45, 4.73, 8.74], "La17": [10.78, 10.87, 4.15], "La18": [6.68, 4.96, 1.93], "La19": [8.9, 7.6, 3.57], "La20": [12.09, 2.6, 5.4], "La21": [7.6, 1.67, 12.26], "La22": [9.28, 2.29, 2.24], "La23": [8.81, 10.61, 10.52], "La24": [4.78, 1.64, 3.23], "La25": [5.71, 0.94, 9.25], "La26": [4.99, 11.0, 5.89], "La27": [4.18, 5.23, 8.03], "La28": [11.47, 10.15, 0.89], "La29": [1.86, 11.37, 3.78], "La30": [7.36, 10.86, 2.18], "La31": [6.46, 4.61, 10.71], "La32": [4.02, 11.33, 0.02], "La33": [5.31, 8.68, 8.92], "La34": [8.42, 8.11, 0.33], "La35": [2.36, 10.85, 9.66], "La36": [3.16, 4.82, 1.18], "La37": [2.68, 2.66, 10.33], "La38": [10.42, 4.86, 11.69], "La39": [9.26, 2.66, 8.71], "La40": [11.43, 7.8, 6.16], "La41": [2.6, 4.99, 4.57], "O42": [13.7, 0.99, 9.83], "O43": [10.68, 9.62, 11.58], "O44": [9.04, 0.3, 3.48], "O45": [5.75, 0.48, 1.49], "O46": [4.12, 3.51, 6.28], "O47": [9.9, 0.02, 6.37], "O48": [3.83, 12.54, 10.68], "O49": [4.22, 10.81, 8.15], "O50": [10.41, 9.34, 8.23], "O51": [6.82, 8.51, 2.63], "O52": [7.16, 2.91, 3.63], "O53": [9.44, 6.22, 1.58], "O54": [1.07, 9.84, 7.94], "O55": [4.53, 5.93, 11.65], "O56": [6.68, -0.18, 10.95], "O57": [13.6, 3.72, 6.82], "O58": [6.92, 11.98, 7.09], "O59": [12.28, 0.83, 3.84], "O60": [8.77, 4.7, 9.81], "O61": [4.46, 9.42, 14.0], "O62": [2.85, 0.79, 2.04], "O63": [1.49, 7.08, 4.57], "O64": [8.97, 3.46, 13.06], "O65": [13.6, 8.9, 11.7], "O66": [9.36, 6.72, 6.78], "O67": [0.82, 0.82, 5.74], "O68": [2.44, 3.52, 12.39], "O69": [7.61, 9.08, 9.07], "O70": [3.99, 6.8, 2.36], "O71": [4.2, 6.32, 5.82], "O72": [7.81, 3.28, 6.62], "O73": [9.55, 9.46, 2.18], "O74": [2.21, 4.11, 8.59], "O75": [9.97, 7.04, 10.69], "O76": [10.15, 0.45, 9.63], "O77": [0.04, 12.14, -0.8], "O78": [4.74, 3.26, 9.47], "O79": [6.17, 6.3, 8.95], "O80": [8.75, 0.69, 0.34], "O81": [6.63, 6.41, 0.06], "O82": [4.5, 4.07, 3.35], "O83": [7.11, 6.02, 4.21], "O84": [11.06, 3.02, 0.91], "O85": [7.36, 2.37, 10.06], "O86": [0.24, 6.95, 7.19], "O87": [5.2, 3.7, 0.49], "O88": [6.73, 9.67, 0.01], "O89": [1.15, 6.62, 0.94], "O90": [3.41, 9.48, 4.81], "O91": [10.41, 3.51, 3.92], "O92": [3.61, 9.33, -1.38], "O93": [6.29, -0.03, 4.3], "O94": [11.18, 3.22, 10.17], "O95": [3.25, 7.37, 8.6], "O96": [12.62, 5.98, 11.01], "O97": [12.51, -1.95, 6.03], "O98": [9.59, 9.13, 5.15], "O99": [1.11, 3.88, 2.87], "O100": [6.24, 9.04, 6.2], "O101": [10.73, 3.74, 7.1], "O102": [12.7, 9.93, 2.89], "O103": [10.87, 6.38, 4.28], "O104": [3.54, 0.73, 5.07], "V105": [5.28, 7.83, 4.28]}}, "gap_in_hse06_ev": 4.82, "gap_in_r2scan_ev": 3.8, "levels": [{"charges": "+2/+1", "above_valence_edge_in_hse06_ev": 2.38, "below_conduction_edge_in_hse06_ev": 2.45, "above_valence_edge_in_r2scan_ev": 1.93}, {"charges": "+1/0", "above_valence_edge_in_hse06_ev": 3.03, "below_conduction_edge_in_hse06_ev": 1.79, "above_valence_edge_in_r2scan_ev": 2.53}, {"charges": "0/−1", "above_valence_edge_in_hse06_ev": 3.87, "below_conduction_edge_in_hse06_ev": 0.95, "above_valence_edge_in_r2scan_ev": 3.17}], "vertical_levels": [{"from_charge": "+2", "to_charge": "+1", "above_valence_edge_in_hse06_ev": 3.75, "below_conduction_edge_in_hse06_ev": 1.08}, {"from_charge": "+1", "to_charge": "+2", "above_valence_edge_in_hse06_ev": 0.94, "below_conduction_edge_in_hse06_ev": 3.88}, {"from_charge": "+1", "to_charge": "0", "above_valence_edge_in_hse06_ev": 4.32, "below_conduction_edge_in_hse06_ev": 0.51}, {"from_charge": "0", "to_charge": "+1", "above_valence_edge_in_hse06_ev": 1.69, "below_conduction_edge_in_hse06_ev": 3.14}, {"from_charge": "−1", "to_charge": "0", "above_valence_edge_in_hse06_ev": 2.53, "below_conduction_edge_in_hse06_ev": 2.29}], "u_by_charge_in_hse06_ev": {"+1": 0.66, "0": 0.84}, "states_in_hse06": [{"charge": "+2", "unpaired_electrons": 0, "lowest_of_the_charges_tried_at_fermi_levels": "below 2.38 eV", "formation_energy_in_r2scan_ev": -2.3, "correction_included_in_hse06_ev": 0.1, "bonds_of_the_added_V": "O at 1.68, O at 1.70, O at 1.71, O at 1.72 Å", "unpaired_electrons_tried_in_either_method": [0], "starts": {"HSE06": 1, "r²SCAN": 12}, "largest_force_ev_per_angstrom": 0.013, "relaxed_positions_of_atoms_that_moved_over_0.15_angstrom": {"La1": [12.16, 4.63, 2.26], "La3": [1.29, 1.29, 0.98], "La4": [11.62, 8.26, 10.0], "La5": [2.47, 2.15, 6.95], "La6": [9.55, 4.58, 5.3], "La7": [2.13, 7.11, 10.8], "La8": [1.01, 7.92, 2.42], "La9": [5.38, 8.02, 15.04], "La10": [8.48, 6.66, 8.73], "La11": [2.18, 8.5, 6.54], "La12": [8.22, 1.26, 5.66], "La13": [11.7, 1.49, 11.24], "La15": [6.1, 4.37, 5.33], "La16": [12.43, 4.92, 8.64], "La19": [9.39, 7.71, 3.14], "La20": [12.27, 2.37, 5.26], "La23": [8.86, 10.89, 10.25], "La25": [5.66, 0.62, 9.34], "La27": [4.01, 5.31, 8.21], "La28": [10.69, 10.37, 0.68], "La29": [2.1, 11.22, 3.88], "La30": [7.23, 11.0, 2.46], "La31": [6.32, 4.19, 10.26], "La32": [4.06, 10.95, 0.18], "La33": [5.3, 8.68, 9.14], "La34": [7.41, 8.14, 0.1], "La35": [2.25, 10.86, 9.86], "La36": [3.32, 5.13, 0.71], "La37": [2.78, 2.79, 10.39], "La40": [11.41, 7.62, 6.23], "La41": [2.58, 5.04, 4.38], "O42": [13.81, 1.16, 9.95], "O43": [10.17, 9.58, 11.39], "O45": [5.92, 0.71, 1.67], "O46": [4.0, 4.07, 6.19], "O47": [9.89, -0.27, 6.41], "O48": [3.67, 12.45, 11.11], "O51": [6.68, 8.67, 3.89], "O52": [7.78, 3.51, 3.75], "O53": [8.49, 6.42, 1.28], "O55": [3.95, 5.17, 10.73], "O56": [6.65, -0.46, 11.17], "O57": [13.43, 3.75, 6.78], "O58": [7.07, 11.85, 7.21], "O59": [12.56, 0.43, 3.75], "O60": [8.54, 4.62, 9.84], "O61": [3.54, 9.31, 14.43], "O62": [3.09, 0.52, 2.18], "O63": [1.36, 7.08, 4.71], "O65": [13.11, 9.06, 11.7], "O66": [10.2, 5.82, 7.26], "O67": [0.94, 0.76, 5.81], "O68": [2.54, 3.28, 12.63], "O69": [7.65, 9.02, 9.23], "O70": [2.97, 6.5, 2.52], "O71": [5.02, 6.79, 4.99], "O72": [7.61, 3.35, 6.69], "O73": [8.66, 9.36, 1.66], "O75": [9.58, 6.96, 10.71], "O76": [10.35, 0.54, 9.49], "O77": [-0.17, 12.14, -0.79], "O78": [4.69, 2.77, 9.1], "O80": [8.91, 0.66, 0.16], "O81": [5.53, 6.72, 0.99], "O82": [4.81, 4.06, 3.31], "O83": [7.64, 6.43, 5.25], "O84": [10.97, 3.33, 0.66], "O85": [7.43, 2.02, 9.95], "O86": [0.35, 7.16, 7.28], "O87": [5.27, 3.77, 0.13], "O88": [5.74, 9.64, 1.15], "O89": [1.06, 6.51, 0.53], "O90": [3.59, 9.63, 4.9], "O91": [10.76, 3.36, 3.65], "O92": [3.05, 9.45, -1.5], "O93": [6.36, 0.28, 4.51], "O94": [11.11, 3.43, 9.97], "O95": [3.32, 7.48, 8.37], "O96": [12.44, 6.14, 10.9], "O97": [12.6, -2.07, 5.88], "O98": [9.55, 8.91, 5.16], "O99": [1.34, 3.69, 2.96], "O100": [6.34, 8.65, 6.61], "O101": [10.29, 2.74, 6.46], "O102": [11.3, 9.09, 2.66], "O103": [11.02, 6.3, 4.07], "O104": [3.69, 0.79, 5.29], "V105": [6.44, 7.65, 5.23]}}, {"charge": "+1", "unpaired_electrons": 1, "carriers": "on or beside the defect", "lowest_of_the_charges_tried_at_fermi_levels": "above 2.38 eV and below 3.03 eV", "formation_energy_in_r2scan_ev": -0.37, "correction_included_in_hse06_ev": -0.02, "bonds_of_the_added_V": "O at 1.76, O at 1.78, O at 1.79, O at 1.82 Å", "atoms_with_most_spin": [{"atom": "V105", "spin": 0.89}], "unpaired_electrons_tried_in_either_method": [1], "starts": {"HSE06": 1, "r²SCAN": 19}, "largest_force_ev_per_angstrom": 0.032, "relaxed_positions_of_atoms_that_moved_over_0.15_angstrom": {"La1": [12.13, 4.65, 2.25], "La3": [1.26, 1.3, 0.95], "La4": [11.63, 8.27, 10.0], "La5": [2.48, 2.13, 6.92], "La6": [9.49, 4.61, 5.26], "La7": [2.17, 7.08, 10.78], "La8": [1.01, 7.93, 2.42], "La9": [5.39, 8.07, 15.01], "La10": [8.48, 6.7, 8.76], "La11": [2.17, 8.48, 6.54], "La12": [8.19, 1.29, 5.64], "La13": [11.7, 1.49, 11.22], "La15": [6.07, 4.39, 5.28], "La16": [12.45, 4.92, 8.66], "La19": [9.31, 7.69, 3.17], "La20": [12.24, 2.4, 5.25], "La23": [8.87, 10.93, 10.28], "La24": [4.7, 1.71, 3.35], "La25": [5.67, 0.65, 9.28], "La27": [4.08, 5.34, 8.09], "La28": [10.7, 10.35, 0.7], "La29": [2.07, 11.23, 3.87], "La30": [7.18, 10.96, 2.52], "La31": [6.3, 4.23, 10.29], "La32": [4.05, 10.99, 0.16], "La33": [5.31, 8.7, 9.11], "La34": [7.42, 8.16, 0.08], "La35": [2.25, 10.87, 9.85], "La36": [3.31, 5.12, 0.76], "La37": [2.79, 2.86, 10.37], "La40": [11.38, 7.63, 6.22], "La41": [2.58, 5.07, 4.4], "O42": [13.82, 1.21, 9.95], "O43": [10.17, 9.58, 11.4], "O45": [5.89, 0.7, 1.68], "O46": [3.98, 3.91, 6.14], "O47": [9.86, -0.26, 6.39], "O48": [3.62, 12.48, 11.14], "O51": [6.44, 8.93, 4.02], "O52": [7.75, 3.39, 3.73], "O53": [8.51, 6.43, 1.25], "O55": [3.96, 5.18, 10.75], "O56": [6.62, -0.41, 11.15], "O57": [13.42, 3.76, 6.78], "O58": [7.06, 11.88, 7.2], "O59": [12.51, 0.45, 3.74], "O60": [8.54, 4.65, 9.86], "O61": [3.54, 9.34, 14.41], "O62": [3.06, 0.56, 2.18], "O63": [1.32, 7.09, 4.7], "O65": [13.12, 9.05, 11.7], "O66": [10.1, 5.86, 7.21], "O68": [2.52, 3.3, 12.62], "O69": [7.65, 9.03, 9.33], "O70": [2.99, 6.53, 2.55], "O71": [4.9, 6.62, 5.45], "O72": [7.6, 3.41, 6.69], "O73": [8.63, 9.35, 1.68], "O75": [9.62, 6.98, 10.7], "O76": [10.35, 0.55, 9.47], "O77": [-0.21, 12.14, -0.8], "O78": [4.71, 2.81, 9.1], "O80": [8.88, 0.69, 0.09], "O81": [5.55, 6.74, 1.0], "O82": [4.77, 4.1, 3.26], "O83": [7.52, 6.39, 4.78], "O84": [10.96, 3.33, 0.64], "O85": [7.43, 2.05, 9.96], "O86": [0.31, 7.15, 7.28], "O87": [5.26, 3.8, 0.14], "O88": [5.73, 9.65, 1.1], "O89": [1.07, 6.51, 0.54], "O90": [3.49, 9.62, 4.91], "O91": [10.73, 3.37, 3.63], "O92": [3.05, 9.5, -1.52], "O93": [6.34, 0.33, 4.53], "O94": [11.11, 3.44, 9.95], "O95": [3.29, 7.46, 8.42], "O96": [12.46, 6.13, 10.9], "O97": [12.56, -2.05, 5.89], "O98": [9.52, 8.91, 5.17], "O99": [1.31, 3.76, 2.95], "O100": [6.34, 8.7, 6.73], "O101": [10.27, 2.77, 6.44], "O102": [11.29, 9.09, 2.67], "O103": [10.98, 6.31, 4.06], "O104": [3.66, 0.74, 5.26], "V105": [6.32, 7.66, 5.28]}}, {"charge": "0", "unpaired_electrons": 2, "carriers": "on or beside the defect", "lowest_of_the_charges_tried_at_fermi_levels": "above 3.03 eV and below 3.87 eV", "formation_energy_in_r2scan_ev": 2.17, "bonds_of_the_added_V": "O at 1.86, O at 1.88, O at 1.93, O at 1.95 Å", "atoms_with_most_spin": [{"atom": "V105", "spin": 1.77}], "unpaired_electrons_tried_in_either_method": [0, 2], "starts": {"HSE06": 1, "r²SCAN": 21}, "largest_force_ev_per_angstrom": 0.016, "relaxed_positions_of_atoms_that_moved_over_0.15_angstrom": {"La1": [12.12, 4.68, 2.27], "La3": [1.25, 1.32, 0.95], "La4": [11.65, 8.28, 10.02], "La5": [2.49, 2.12, 6.92], "La6": [9.46, 4.64, 5.25], "La7": [2.21, 7.09, 10.8], "La8": [1.04, 7.95, 2.45], "La9": [5.44, 8.11, 15.01], "La10": [8.48, 6.73, 8.78], "La11": [2.18, 8.48, 6.57], "La12": [8.19, 1.32, 5.65], "La13": [11.7, 1.5, 11.23], "La16": [12.49, 4.93, 8.69], "La19": [9.28, 7.69, 3.2], "La20": [12.24, 2.44, 5.27], "La23": [8.87, 10.97, 10.31], "La24": [4.68, 1.73, 3.37], "La25": [5.69, 0.69, 9.27], "La26": [5.14, 10.88, 5.86], "La27": [4.13, 5.38, 8.02], "La28": [10.72, 10.34, 0.72], "La29": [2.05, 11.25, 3.89], "La30": [7.14, 10.95, 2.58], "La31": [6.29, 4.27, 10.33], "La32": [4.06, 11.02, 0.17], "La33": [5.33, 8.74, 9.11], "La34": [7.44, 8.19, 0.07], "La35": [2.27, 10.89, 9.87], "La36": [3.31, 5.1, 0.84], "La37": [2.81, 2.91, 10.38], "La39": [9.26, 2.8, 8.64], "La40": [11.36, 7.65, 6.24], "La41": [2.61, 5.1, 4.45], "O42": [13.84, 1.26, 9.98], "O43": [10.19, 9.6, 11.42], "O45": [5.86, 0.69, 1.69], "O46": [3.99, 3.81, 6.13], "O47": [9.85, -0.25, 6.4], "O48": [3.6, 12.5, 11.18], "O51": [6.28, 9.15, 4.09], "O52": [7.76, 3.36, 3.74], "O53": [8.54, 6.44, 1.24], "O54": [0.99, 9.96, 8.01], "O55": [3.98, 5.19, 10.83], "O56": [6.62, -0.36, 11.14], "O57": [13.43, 3.77, 6.8], "O58": [7.07, 11.92, 7.22], "O59": [12.48, 0.48, 3.75], "O60": [8.54, 4.68, 9.88], "O61": [3.56, 9.36, 14.42], "O62": [3.04, 0.58, 2.19], "O63": [1.31, 7.1, 4.72], "O65": [13.14, 9.06, 11.72], "O66": [10.05, 5.9, 7.19], "O68": [2.51, 3.31, 12.64], "O69": [7.67, 9.03, 9.44], "O70": [3.03, 6.57, 2.6], "O71": [4.8, 6.51, 5.66], "O72": [7.61, 3.44, 6.71], "O73": [8.63, 9.37, 1.71], "O75": [9.66, 6.99, 10.72], "O76": [10.36, 0.56, 9.47], "O77": [-0.22, 12.14, -0.78], "O78": [4.73, 2.86, 9.13], "O80": [8.87, 0.73, 0.08], "O81": [5.6, 6.76, 1.02], "O82": [4.76, 4.13, 3.24], "O83": [7.47, 6.34, 4.63], "O84": [10.96, 3.34, 0.65], "O85": [7.44, 2.09, 9.99], "O86": [0.3, 7.15, 7.3], "O87": [5.27, 3.82, 0.18], "O88": [5.75, 9.67, 1.07], "O89": [1.09, 6.52, 0.58], "O90": [3.41, 9.64, 4.97], "O91": [10.72, 3.38, 3.63], "O92": [3.05, 9.54, -1.5], "O93": [6.32, 0.4, 4.56], "O94": [11.12, 3.46, 9.96], "O95": [3.29, 7.46, 8.48], "O96": [12.5, 6.13, 10.93], "O97": [12.52, -2.04, 5.9], "O98": [9.5, 8.92, 5.19], "O99": [1.32, 3.81, 2.97], "O100": [6.34, 8.81, 6.81], "O101": [10.27, 2.8, 6.45], "O102": [11.32, 9.1, 2.69], "O103": [10.96, 6.31, 4.08], "O104": [3.63, 0.73, 5.25], "V105": [6.24, 7.64, 5.34]}}, {"charge": "−1", "unpaired_electrons": 3, "carriers": "on or beside the defect", "lowest_of_the_charges_tried_at_fermi_levels": "above 3.87 eV", "formation_energy_in_r2scan_ev": 5.34, "correction_included_in_hse06_ev": 0.15, "bonds_of_the_added_V": "O at 1.94, O at 1.95, O at 2.08, O at 2.17 Å", "atoms_with_most_spin": [{"atom": "V105", "spin": 2.56}], "unpaired_electrons_tried_in_either_method": [1, 3], "starts": {"HSE06": 1, "r²SCAN": 19}, "largest_force_ev_per_angstrom": 0.009, "relaxed_positions_of_atoms_that_moved_over_0.15_angstrom": {"La1": [12.1, 4.7, 2.27], "La3": [1.23, 1.31, 0.95], "La4": [11.65, 8.27, 10.01], "La6": [9.43, 4.61, 5.21], "La7": [2.23, 7.07, 10.8], "La8": [1.1, 7.97, 2.45], "La9": [5.52, 8.11, 15.03], "La10": [8.47, 6.73, 8.76], "La11": [2.17, 8.45, 6.56], "La12": [8.18, 1.31, 5.63], "La13": [11.69, 1.5, 11.21], "La16": [12.5, 4.91, 8.7], "La19": [9.16, 7.68, 3.22], "La20": [12.24, 2.44, 5.26], "La23": [8.86, 10.98, 10.3], "La24": [4.67, 1.73, 3.39], "La25": [5.69, 0.7, 9.25], "La26": [5.15, 10.86, 5.83], "La28": [10.74, 10.3, 0.72], "La29": [2.05, 11.24, 3.89], "La30": [7.15, 10.96, 2.57], "La31": [6.28, 4.29, 10.36], "La32": [4.05, 11.02, 0.19], "La33": [5.32, 8.75, 9.1], "La34": [7.45, 8.2, 0.04], "La35": [2.27, 10.89, 9.86], "La36": [3.31, 5.08, 0.88], "La37": [2.81, 2.92, 10.39], "La39": [9.24, 2.81, 8.62], "La40": [11.34, 7.61, 6.21], "La41": [2.63, 5.09, 4.47], "O42": [13.83, 1.26, 10.0], "O43": [10.19, 9.61, 11.4], "O45": [5.82, 0.69, 1.68], "O46": [4.0, 3.69, 6.09], "O47": [9.83, -0.28, 6.39], "O48": [3.57, 12.5, 11.2], "O50": [10.35, 9.24, 8.13], "O51": [6.38, 9.24, 4.07], "O52": [7.78, 3.24, 3.77], "O53": [8.57, 6.46, 1.19], "O55": [3.96, 5.19, 10.86], "O56": [6.61, -0.35, 11.13], "O57": [13.43, 3.76, 6.8], "O58": [7.07, 11.92, 7.22], "O59": [12.48, 0.47, 3.75], "O60": [8.53, 4.69, 9.88], "O61": [3.62, 9.36, 14.41], "O62": [3.02, 0.59, 2.19], "O63": [1.29, 7.08, 4.71], "O65": [13.15, 9.04, 11.71], "O66": [10.0, 5.89, 7.15], "O68": [2.49, 3.31, 12.65], "O69": [7.66, 9.03, 9.43], "O70": [3.07, 6.58, 2.62], "O71": [4.74, 6.35, 5.78], "O72": [7.61, 3.44, 6.73], "O73": [8.65, 9.36, 1.69], "O75": [9.68, 6.99, 10.68], "O76": [10.36, 0.55, 9.46], "O77": [-0.25, 12.13, -0.77], "O78": [4.74, 2.87, 9.15], "O80": [8.83, 0.74, 0.06], "O81": [5.63, 6.77, 0.99], "O82": [4.74, 4.12, 3.22], "O83": [7.33, 6.21, 4.22], "O84": [10.95, 3.35, 0.62], "O85": [7.45, 2.1, 9.99], "O86": [0.28, 7.13, 7.28], "O87": [5.23, 3.81, 0.18], "O88": [5.77, 9.67, 1.04], "O89": [1.11, 6.53, 0.6], "O90": [3.4, 9.61, 4.96], "O91": [10.73, 3.37, 3.61], "O92": [3.03, 9.55, -1.5], "O93": [6.31, 0.42, 4.55], "O94": [11.11, 3.45, 9.94], "O96": [12.51, 6.12, 10.92], "O97": [12.53, -2.06, 5.9], "O98": [9.52, 8.9, 5.19], "O99": [1.31, 3.85, 2.97], "O100": [6.24, 8.89, 6.84], "O101": [10.26, 2.79, 6.43], "O102": [11.36, 9.1, 2.69], "O103": [10.87, 6.28, 4.08], "O104": [3.6, 0.69, 5.23], "V105": [6.16, 7.63, 5.37]}}]}